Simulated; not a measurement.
{"step": "Mo((CH3)3CN)2* → Mo(CH3C(CH2)(CH3)N)((CH3)3CN)* + H*", "face": "β-Mo₂N(001)", "about": "Part of a network of reactions for the thermal atomic layer deposition of Mo2N on itself. The slab was cut from the crystal at rev-vdW-DF2's lattice (a = 4.244, c = 7.987 Å), and is 10.3 Å thick, with its lowest 67% of atoms held and Mo and N outermost. In rev-vdW-DF2 it had the lowest surface energy of 12 endings with the film's own formula, of 8 low-index faces that aren't polar, each in its smallest cell. In rev-vdW-DF2's tests of this slab with Cl, CO and an adatom, a finer k-mesh than the energies' moved an energy of adsorption by up to 0.03 eV (1.3%), a wider cell (where the site was the same) by 0.01 eV (0.4%), and more held layers by 0.01 eV (0.6%), where the percentages are of those energies' mean size. In rev-vdW-DF2 3.5% of the bulk crystal's phonon modes are imaginary, down to 125i cm⁻¹, so it may distort, though this slab didn't. By that functional's static energies this ending would take up more N wherever the film is stable, so a lone fragment here binds to a face that would probably be partly covered. Vibrations are taken on a rigid slab, so by the reduced mass the stretch of a bond to one of its N, other than H's, can be a quarter or more too low. The film is taken to be this form of the crystal, though it may grow in another, or be amorphous.", "method": "Plane-wave PAW DFT in our DFT code. rev-vdW-DF2 made the structures and vibrations, from starts that learned potentials proposed, and r²SCAN+rVV10, optB88-vdW and RPBE are single points on those structures. optB88-vdW is close kin to rev-vdW-DF2, so their agreement shows little, and RPBE has no dispersion, so it binds large fragments too weakly. A star marks what is adsorbed. Each fragment is alone in its cell on a clean face, where a film that grows is crowded and rough. Energies are electronic, with no zero-point energy unless they say so. The slab is Mo108N54, with its lowest 108 atoms held, in a cell of 1.62 nm² by 30 Å, with a dipole correction. Its k-mesh is 2×2 shifted for structures and 2×2 shifted for energies, which are extrapolated from a Gaussian smearing of 0.2 eV. Each energy had a search for lower electronic states. rev-vdW-DF2's also tested for a magnet, and the other methods have spin only where it found one. Wavenumbers are with the slab held still, so by the reduced mass the stretch of a bond to one of its atoms is too low, by up to about half where that atom is much the lighter. Reactants and products are each at their lowest found, and apart, from runs that aren't among those timed here. Atoms count as bonded within 1.22 times the sum of their covalent radii plus 0.1 Å, and hollows of different stacking aren't told apart.", "search": "The learned potential PET-MAD began 18 scans and 40 guesses with the bonds half made, and refined the lowest, which it also tried at 24 other places. Another learned potential climbed from 32 copies of the lowest tops. DFT tried 3 of the lowest paths, and a lower one may exist. Moves between sites and conformers are taken to be faster than the step. One calculator jumped between all these structures, which is the likely cause of any warning on its trajectory's energy.", "known_errors": ["Against 15 barriers of small molecules on Ru, Rh, Ir and NiAl, derived from measurements (three are those of functionals that match molecular beams, one of them RPBE), the mean absolute error was 0.41 eV (46% of the mean size) in rev-vdW-DF2, 0.50 (55%) in r²SCAN+rVV10, 0.35 (39%) in optB88-vdW and 0.16 (18%) in RPBE. On average rev-vdW-DF2 put the 7 from the gas 0.56 eV (77%) too low, the 5 splittings on the surface 0.29 eV (31%) too low and the 3 recombinations 0.28 eV (22%) too high. In rev-vdW-DF2, 29 differences between them of over 0.2 eV (0.87 on average) were 58% off, and 86% had the right sign. So rev-vdW-DF2 missed our pass mark (0.2 eV and 25%, with differences under 50% off and 85% right in sign). RPBE met it. Trends between faces are barely tested. No measured case had a halogen, a precursor or a large ligand, or was on Mo or a silicide.", "In all 26 whole reactions that were checked against tabulated enthalpies (of metal halides, carbonyls and RuO₄), all four methods put the way from the gaseous precursor to the film too far uphill, by a mean 1.6 to 1.9 eV a molecule (47% to 57% of the mean size). Their spread doesn't show this error, and how it's shared among the steps is unknown.", "A random 162 steps were searched again on PET-MAD alone, about three times as hard and from another seed. In rev-vdW-DF2 its top was over 0.1 eV lower (about 14% of a typical barrier) in 24, and that much higher in 11. Only 10 of the lower ones were converged saddles that lead to the products, and those were at most 0.5 eV lower.", "As a test of the program alone, VASP made r²SCAN+rVV10 single points on the same structures for 1099 steps of smaller fragments without spin. Its barriers differed from our DFT code's by a mean 0.004 eV (0.6% of their mean size), and by at most 0.03."], "outcome": "The top is a saddle that was converged on DFT's forces, with a negative curvature along its mode. DFT relaxations from its two sides gave the structures before and after it. Those could stop at 0.05 eV/Å, so either may be a shelf and no true minimum.", "top_above_the_reactants_eV": {"rev-vdW-DF2": 0.84, "r²SCAN+rVV10": 0.93, "optB88-vdW": 0.9, "RPBE": 1.0, "range": "0.16 eV, 17% of their mean size (0.09 eV without RPBE)"}, "reaction_energy_eV": {"rev-vdW-DF2": 0.0, "r²SCAN+rVV10": 0.04, "optB88-vdW": 0.06, "RPBE": 0.2, "range": "0.20 eV, of values near zero (0.06 eV without RPBE)", "signs": "too near zero to tell"}, "rates": {"about": "By transition-state theory, at kT/h over the highest in free energy of the top and the two sides, with no tunnelling, diffusion or count of equivalent paths. Where two fragments meet, a constant is per site, and is to be multiplied by both coverages. The adsorbate's atoms vibrate harmonically on a rigid slab, with imaginary modes and those under 50 cm⁻¹ raised to that, which understates the entropy of what is loosely bound.", "°C": [200, 300, 400], "forward": {"rev-vdW-DF2_zero_point_change_to_the_top_eV": -0.16, "rev-vdW-DF2_prefactor_over_the_top_at_300_°C_per_s": "2.5e+12", "log10_rate_constant_per_s": {"rev-vdW-DF2": [5.1, 6.4, 7.4], "r²SCAN+rVV10": [4.2, 5.6, 6.7], "optB88-vdW": [4.5, 5.9, 6.9], "RPBE": [3.4, 5.1, 6.2], "range": [1.7, 1.3, 1.2], "range_without_RPBE": [0.9, 0.8, 0.7]}}, "backward": {"rev-vdW-DF2_zero_point_change_to_the_top_eV": 0.03, "rev-vdW-DF2_prefactor_over_the_top_at_300_°C_per_s": "9.0e+12", "log10_rate_constant_per_s": {"rev-vdW-DF2": [3.6, 5.3, 6.4], "r²SCAN+rVV10": [3.1, 4.8, 6.0], "optB88-vdW": [3.6, 5.3, 6.4], "RPBE": [4.0, 5.6, 6.7], "range": [0.9, 0.8, 0.7], "range_without_RPBE": [0.5, 0.5, 0.4]}}}, "in_rev-vdW-DF2": {"apart": {"Mo((CH3)3CN)2*": "Mo to 4 Mo; N to 1 Mo (×2)", "Mo(CH3C(CH2)(CH3)N)((CH3)3CN)*": "Mo to 4 Mo; C to 1 Mo; N to 1 Mo (×2)", "H*": "H to 4 Mo"}, "along_the_path": {"before": {"eV_against_the_top_on_the_structures_mesh": -0.84, "parting_C2–H5_Å": 1.11, "bonded": "Mo to 4 Mo; N to 1 Mo (×2)"}, "top": {"eV_against_the_top_on_the_structures_mesh": 0.0, "parting_C2–H5_Å": 1.61, "bonded": "Mo to 4 Mo; C to 1 Mo; H to 1 Mo; N to 1 Mo (×2)"}, "after": {"eV_against_the_top_on_the_structures_mesh": -0.72, "parting_C2–H5_Å": 2.82, "bonded": "Mo to 4 Mo; C to 1 Mo; H to 4 Mo; N to 1 Mo (×2)"}}, "at_the_top": {"bonds_to_the_slab_Å": {"Mo1–Mo(s)": [2.66, 2.66, 2.74, 2.79], "C2–Mo(s)": [2.38], "H5–Mo(s)": [1.78], "N15–Mo(s)": [2.06], "N29–Mo(s)": [2.07]}, "own_bonds_Å": {"C2–C6": 1.55, "C6–C7": 1.54, "C6–C11": 1.54, "Mo1–N15": 1.93, "C6–N15": 1.46, "C16–C20": 1.54, "C20–C21": 1.54, "C20–C25": 1.54, "Mo1–N29": 1.92, "C20–N29": 1.46}, "bader_charge_e": -1.16, "bader_charges_e": {"Mo1": 0.83, "C2": -0.23, "C6": 0.38, "C7": 0.02, "C11": 0.02, "N15": -1.14, "C16": 0.01, "C20": 0.39, "C21": 0.01, "C25": 0.01, "N29": -1.15}, "work_function_eV": {"clean": 4.16, "with_it": 3.61}, "d_band_centre_of_the_bonded_atoms_when_clean_eV": -0.32, "largest_move_of_a_slab_atom_Å": 0.19, "wavenumbers_cm-1": "1011i 50 61 68 76 122 123 140 166 187 202 214 229 234 246 249 273 287 293 307 321 352 385 387 427 492 504 509 531 538 585 592 732 771 806 873 877 887 890 921 962 982 991 1009 1022 1024 1040 1132 1156 1163 1186 1191 1192 1295 1312 1314 1342 1348 1377 1403 1404 1413 1415 1424 1426 1436 1438 1442 1450 1679 2774 2825 2833 2919 2921 2921 2959 2960 2964 2983 2986 2989 2999 3006 3016 3017 3018", "structure_Å": "Mo1 0.00 0.00 1.53; C2 -3.91 -1.55 2.17; H3 -4.82 -1.63 2.78; H4 -3.37 -2.51 2.24; H5 -4.56 -0.65 1.01; C6 -2.99 -0.42 2.71; C7 -3.79 0.86 2.99; H8 -3.13 1.67 3.32; H9 -4.32 1.20 2.07; H10 -4.56 0.69 3.76; C11 -2.35 -0.89 4.03; H12 -1.73 -1.79 3.85; H13 -1.71 -0.10 4.45; H14 -3.12 -1.15 4.78; N15 -1.91 -0.12 1.78; C16 3.70 -1.36 2.83; H17 3.09 -2.26 2.70; H18 4.39 -1.23 1.96; H19 4.35 -1.49 3.72; C20 2.81 -0.11 2.96; C21 3.69 1.15 3.02; H22 4.35 1.19 2.13; H23 3.07 2.06 3.05; H24 4.34 1.14 3.91; C25 1.97 -0.22 4.24; H26 1.33 -1.11 4.20; H27 2.60 -0.28 5.14; H28 1.33 0.67 4.34; N29 1.90 -0.01 1.83; Mo(s) -2.06 0.00 -0.28; Mo(s) 2.18 0.01 -0.22; Mo(s) 0.08 -2.01 -0.22; Mo(s) 0.04 2.01 -0.21; Mo(s) -4.23 -1.97 -0.15"}}, "notes": ["Whatever has over nine atoms other than H is in a wider cell than the rest. Each energy is taken against its own cell's clean slab."], "doubts": ["Some of these results are doubtful; see the notes after them."], "notes_on_the_results": {"doubts": ["Mo((CH3)3CN)2* had the program's warning on its electronic state: density in vacuum.", "Mo(CH3C(CH2)(CH3)N)((CH3)3CN)* had the program's warning on its electronic state: density in vacuum."]}, "run_times": ["a search for a fragment's poses with the learned potential PET-MAD (191 atoms): 2,563 s on 16 vCPUs (Intel Xeon).", "a search for a step's saddles with the learned potential PET-MAD (191 atoms): 721 s on 16 vCPUs (AMD EPYC).", "rev-vdW-DF2 search for a saddle and its ends in our DFT code, with the learned potential PET-MAD choosing the steps, 2 runs (191 atoms): 2,724 to 4,010 s each on 16 vCPUs (AMD EPYC, Intel Xeon).", "rev-vdW-DF2 relaxation of a slab in our DFT code (162 atoms): 446 s on 16 vCPUs (Intel Xeon).", "rev-vdW-DF2 single point on a slab in our DFT code, with a search for lower electronic states, 3 runs (162 to 191 atoms): 199 to 755 s each on 16 vCPUs (AMD EPYC, Intel Xeon).", "r²SCAN+rVV10 single point on a slab in our DFT code, with a search for lower electronic states, 2 runs (162 to 191 atoms): 519 to 817 s each on 16 vCPUs (Intel Xeon).", "optB88-vdW single point on a slab in our DFT code, with a search for lower electronic states, 2 runs (162 to 191 atoms): 121 to 229 s each on 16 vCPUs (AMD EPYC, Intel Xeon).", "RPBE single point on a slab in our DFT code, with a search for lower electronic states, 2 runs (162 to 191 atoms): 101 to 110 s each on 16 vCPUs (AMD EPYC, Intel Xeon).", "searches for saddles and their ends with a learned potential, and not DFT (191 atoms): 25 s on one shared H100.", "rev-vdW-DF2 force constants of an adsorbate by finite differences in our DFT code, 5 runs (191 atoms): 3,009 to 6,995 s each on 16 vCPUs (AMD EPYC, Intel Xeon)."]}